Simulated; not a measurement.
{"formula": "WTe2", "space_group": "P6_3/mmc", "property": "band gap", "method": {"name": "HSE06, without phonons or spin–orbit coupling, but for the values that name the coupling", "program": "dft", "known_error": "In our tests on 150 semiconductors to which it gave 1 to 4 eV, HSE06 missed the measured gap by 0.3 eV on average, and was up to about 1 eV too narrow in ionic ones."}, "notes": ["HSE06's band edges were sought on its k-mesh, at points where the ground state's bands lie at or near their edges, and where its own levels pointed to a narrower gap. So a place that symmetry doesn't fix is usually taken from those bands, and is only rough.", "The change that spin–orbit coupling makes to the gap is from HSE06 made self-consistent with it.", "In our tests on 16 gaps under 4 eV, HSE06 with the coupling was 0.2 eV narrower than measured on average, and it can be 1 eV narrower in an ionic crystal.", "Coordinates of k are in the reciprocal axes of the conventional cell.", "The remaining notes are on the crystal's structure and ground state.", "A real form can lie above another if it is made at high pressure or temperature. DFT can also misrank two forms, as r²SCAN puts rutile above anatase, and hcp Co above bcc."], "caution": "The crystal's structure or ground state is in some doubt; see the notes after the results.", "values": {"band_gap_eV": 1.24, "gap_type": "indirect", "valence_top_at": "K", "conduction_bottom_at": "near k = (0.2, 0.19, 0)", "least_direct_gap_eV": 1.36, "least_direct_gap_at": "K", "band_gap_with_spin_orbit_eV": 0.97, "least_direct_gap_with_spin_orbit_eV": 1.05}, "measured": ["Measured on WTe2 (1T', 6-layer polytype): band gap 0.06 eV (quantum spin Hall monolayer on bilayer graphene/6H-SiC, scanning tunneling spectroscopy).", "Measured on WTe2 (1T' monolayer, Pmn21): band gap 0.06 eV (monolayer, film, doped, ARPES).", "Measured on Te2W (6-layer polytype, Pmn21): band gap 0.03 eV (film, doped, 2 layers, 10 K, ARPES)."], "structure": {"cell": {"a": 3.539, "c": 14.211}, "sites": [["W", "2c", "1/3", "2/3", 0.25], ["Te", "4f", "1/3", "2/3", 0.6234]], "relaxed_in": "r²SCAN+rVV10", "starting_structure": "a calculated one from the Materials Project"}, "ground_state": {"method": "r²SCAN+rVV10", "program": "dft", "energy_above_hull_meV_per_atom": 30, "band_gap_eV": 0.97, "band_gap_with_spin_orbit_eV": 0.78, "magnetic_order": "none"}, "notes_on_the_results": {"notes": ["The remaining notes are on the crystal's structure and ground state.", "The crystal lies 30 meV per atom above another structure of this formula, one from the Materials Project in space group Pmn2_1."]}, "run_times": {"this_property": ["HSE06 single point with band energies, 2 runs (6 atoms): 26 s (50 k-points, bands at 1 k-point) and 43 s (128 k-points, bands at 2 k-points) on 16 vCPUs (Intel Xeon).", "HSE06+SOC single point with band energies (6 atoms, 50 k-points, bands at 1 k-point): 2.8 min on 16 vCPUs (AMD EPYC).", "Together these used 63 vCPU-minutes."]}}